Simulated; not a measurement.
{"formula": "Ba2InTaO6", "space_group": "Fm-3m", "property": "point defect", "of": {"defect": "Ba vacancy"}, "method": {"name": "r²SCAN supercell at one k-point, searched from several starting structures in PBEsol, corrected for its size, and set against HSE06's band edges", "program": "VASP 6.6.1, with our DFT code for the band edges and the permittivity, and pydefect 0.10.1 for the correction", "known_error": "This sort of defect wasn't checked systematically, but donors' levels deeper than 0.1 eV were 0.4 eV from measured ones on average, and anion vacancies' 0.6 eV, and localised holes were up to 0.8 eV too deep; formation energies were 0.5 eV off for Schottky and Frenkel pairs, nearly all in halides, and a like calculation of neutral oxygen vacancies was 0.8 eV off."}, "notes": ["At a charge of 0 or above, the vacancy's holes can bond the anions around it in many ways. So further starting structures brought those anions together, or moved one towards the empty site. The most promising new structures, if any, were also relaxed in r²SCAN, and count where it finds them clearly lower. A still lower one isn't ruled out.", "Only the nearest neighbours are listed, so longer bonds may be left out. In such a compound of Ta, HSE06's gap may be too wide as well as too narrow, and the levels' depths err with it. The edges' error also passes into the formation energies of charged states, and of those with a shallow or localised carrier.", "The remaining notes are on the crystal's structure and ground state.", "In a wide-gap oxide of Ti, V, Nb, Ta, Mo or W, the gap in r²SCAN is typically 0 to 15% below the measured edge of absorption, by our tests."], "caution": "Some of these results are doubtful; see the notes after them.", "structure": {"cell": {"a": 8.305}, "sites": [["Ba", "8c", 0.25, 0.25, 0.25], ["In", "4a", 0, 0, 0], ["Ta", "4b", 0.5, 0.5, 0.5], ["O", "24e", 0.2604, 0, 0]], "relaxed_in": "r²SCAN", "starting_structure": "a calculated one from the Materials Project"}, "values": {"host_band_gap_eV": 5.88, "stable_charges": [2, -1, -2], "further_charges_may_be_stable": true, "transition_levels": [{"charges": "+2/-1", "above_valence_band_eV": 0.32, "below_conduction_band_eV": 5.56}, {"charges": "-1/-2", "above_valence_band_eV": 0.78, "below_conduction_band_eV": 5.1, "kind": "hole localised at the defect"}], "formation_energy_with_fermi_level_at_valence_band_top_eV": {"+2": 3.81, "0": 4.56, "-1": 4.75, "-2": 5.54}, "formation_energy_with_fermi_level_in_mid_gap_eV": -0.34, "growth_for_these_energies": {"favours_the_defect": "most", "chemical_potentials_from_elements_at_0_K_eV": {"Ba": -5.83}, "in_equilibrium_with": ["O₂ gas at 1000 K and 1 bar", "solid In₂O₃ from the Materials Project", "solid BaTa₂O₆ (structure by analogy)"]}, "opposite_growth": {"chemical_potentials_from_elements_at_0_K_eV": {"Ba": -2.12}, "in_equilibrium_with": ["solid Ba₄InTaO₈ (structure by analogy)", "solid BaIn₄ from the Materials Project", "solid Ba₄Ta₂O₉ from the Materials Project"], "adds_to_formation_energy_eV": 3.72}, "unpaired_electrons": {"+2": 0, "-1": 1, "-2": 0}, "capture_of_a_carrier": {"charge_before": -1, "captures": "electron", "zero_phonon_line_eV": 5.1, "relaxation_energy_eV": 1.11, "mean_phonon_energy_meV": 48, "huang_rhys_factor": 23.1, "classical_barrier_to_nonradiative_capture_eV": 3.61, "emission_peak_if_radiative_eV": 3.99, "emission_width_at_300_K_eV": 0.63}}, "ground_state": {"method": "r²SCAN", "program": "our DFT code", "energy_above_hull_meV_per_atom": 0, "magnetic_order": "none"}, "notes_on_the_results": {"notes": ["Charges from +2 to −2 were calculated, in a supercell of 60 atoms whose images lie 10.2 Å apart. There, at one mean-value k-point, away from Γ, VASP relaxed 22 defect structures with PBEsol, and then, with r²SCAN, the best at each charge that the defect held. A relaxation stops, often at its first step in the second functional, once it is predicted to gain under 4 meV more in the first or 8 meV in the second, and that gain is counted. One that runs out of steps may have up to 50 meV left. The size correction (after Kumagai and Oba) uses a static permittivity of 26.", "Aligned by the mean electrostatic potential, HSE06's valence-band top lies 0.76 eV below r²SCAN's, and its conduction-band bottom 0.33 eV above r²SCAN's, whose gap is 4.79 eV with the supercell's settings. These values leave out spin–orbit coupling, which narrows the ground state's gap by 0.05 eV. Unless it is said below, a deep level stays put while those edges move, so its depth changes by that edge's shift.", "The level (+2/−1) is where those two charges cross, but the charge +1 may be stable between them, since its electron might trap itself in so polar a crystal, and no distortion that would trap it was calculated. Whatever that state's energy, the charges +2 and 0 cross 0.38 eV above the valence-band top and 5.50 eV below the conduction-band bottom. At the level (−1/−2) the hole is localised on a single O (one with 3 Ba, 1 In and 1 Ta neighbours). Its energy is taken from the orbital that it empties, in the distorted cell with that orbital filled, since r²SCAN would spread it out, and moves with the valence-band top from r²SCAN to HSE06.", "At a charge of −2, its 12 nearest O (at first 2.94 Å away) move about 0.1 Å outwards. At a charge of +2, one O atom nearby moves 1.4 Å towards the site, and then has 1 O at 1.52 Å, while one other O atom moves 1.4 Å, and 4 atoms have between them formed 2 O–O bonds of 1.52 Å. At a charge of −1 the defect has the localised hole. 70% of its orbital is on one O, with 6% on another O nearby. The first O's bond to Ta, of 1.96 Å, lengthens by 0.15 Å, its bond to In, of 2.14 Å, lengthens by 0.04 Å, and its 3 bonds to Ba, of 2.85 to 2.91 Å, lengthen by between 0.03 and 0.20 Å.", "At a charge of 0 it or the atoms near it can rearrange, but the best such structure that was found misses being stable by 0.12 eV where it comes nearest: its 12 nearest O (at first 2.94 Å away) move by up to 0.3 Å outwards and 0.6 Å inwards, and two O have formed a bond of 1.55 Å.", "At a charge of −1 the defect can capture an electron from the conduction-band bottom, which frees 5.10 eV. The atoms then move, by 2.8 amu^½ Å in mass-weighted distance, and give 1.11 eV to phonons, so the emission peaks at 3.99 eV. Of that relaxation, 0.43 eV is the correction for the cell's size, mostly for the ions' polarisation beyond it. The motion and its forces are only those within the cell. By the forces that set off that motion, the phonons' mean energy is 48 meV, and so the Huang–Rhys factor is 23. That makes the band 0.54 eV wide at half its height in the cold, and 0.63 eV at 300 K. The two states' parabolas cross 3.6 eV up, which is the classical barrier to capture without light. Any error in HSE06's gap passes into these energies. Stiff modes rule the phonons' mean energy, so the Huang–Rhys factor is a lower bound. The electron is taken from its band's edge, though by this method it first traps itself in this crystal, by 0.62 eV, which would lower the zero-phonon line by as much. In our tests in GaN, this method's emission peaks were 0.15 to 0.9 eV too low.", "These further numbers aren't settled. With a calculated band mass of 2.7 free-electron masses, a hydrogen-like model would bind the electron at a charge of +1 by roughly 0.22 eV, though it doesn't hold for so tight an orbit.", "With the Fermi level at the conduction-band bottom, In on Ba's site and a distant vacancy of In together cost 4.1 eV less, so there this vacancy may turn into such a pair. By this method a hole also traps itself in the perfect crystal, by 0.40 eV, so no more than the rest of its depth binds it to the defect.", "O₂ is taken as no richer than at 1000 K and 1 bar, and all else is at 0 K. With the Fermi level less than 3.11 eV below the conduction-band bottom its energy is below zero, so it would form until it had pushed the Fermi level back."]}, "run_times": {"this_property": ["Our DFT code, HSE06 single point with band energies (10 atoms, 4×4×4 k-mesh, bands at 1 k-point): 33 s on 16 vCPUs (Intel Xeon).", "Our DFT code, r²SCAN single point with band energies (10 atoms, 5×5×5 k-mesh, bands at 4 k-points): 6 s on 4 vCPUs (Intel Xeon).", "Our DFT code, r²SCAN DFPT Γ-point phonons, permittivity and Born charges with their ground state (10 atoms, 4×4×4 k-mesh, further k-points of its own for the field's response): 30 s on 4 vCPUs (AMD EPYC).", "pydefect, finite-size charge corrections, 22 runs: 2 to 4 s each on 4 vCPUs, summing to 51 s.", "Its runs, timed or not, include those on the perfect crystal, and any on an element, but not those behind its hull of competing phases."]}}